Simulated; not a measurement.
{"material": "amorphous Hf₀.₉Si₀.₁O₂ on monolayer WSe₂", "family": "amorphous insulators on monolayer channels", "design": {"channel": "WSe2", "host": "Hf", "guest": "Si", "share": 0.1, "nitrogen": 0}, "what": "one periodic stack of amorphous Hf₀.₉Si₀.₁O₂ and monolayer WSe₂, with two interfaces", "formula": "Hf36W12H8O84Se24Si4", "method": "A stack is periodic, with one perfect trigonal prismatic sheet of 12 formula units between the two faces of a film of the insulator. The film was melted and quenched alone by the learned potential PET-MAD, with every mass set to 25 u, and four hydrogens on each face, which extra anions balance (two H₂O in an oxide). Restraints kept it within 21 Å, the anions apart, and each hydrogen on an anion near its face. That potential, with D3's dispersion, laid the sheet on the film and set the stack's height. Then r²SCAN+rVV10 relaxed its atoms for up to about eight steps at Γ, and r²SCAN at one other k-point lined up the sheet and the film's middle by the potentials at their atoms. The insulator's edges are medians over 6 cells of the glass alone, which PET-MAD quenched and r²SCAN relaxed. They are from PBE0 with 1/ε∞ of exact exchange, in one snapshot of PET-MAD's zero-point and 300 K vibrations. The sheet is cut from the 2H crystal, as r²SCAN+rVV10 relaxes that. Its edges are the free sheet's in HSE06, each moved as spin–orbit coupling moves r²SCAN's. The code is our DFT code, but for the crystal, the spin–orbit shifts and the glass's ε∞, which are VASP's.", "check_against_measurements": {"summary": "This method failed its check, against 20 barriers for holes by photoemission on MoS₂ and WS₂ of one or more layers. A change of insulator was 1.31 eV off (root mean square), where 0.5 was allowed and predicting no change gives 1.28. The values were 1.0 eV off, and the worst, one each of TiO₂ and ZnO, 2.5 eV. Three changes of channel on silica were 0.95 eV off, against 0.57. Six conduction edges by internal photoemission were from 0.4 eV too low to 1.4 eV too high. These figures are from before hydrogen was tethered to the anions in the melt. The channel's gap, which the barrier for electrons subtracts, is unchecked, as are the density, the permittivity and the bonds.", "properties": {}}, "caveats": ["The barriers rest on the dipoles of the film's faces, which the potential and the assumed amount of hydrogen set, and the standard errors leave that out. The potential feels no long-range field, and nothing keeps a film unpolarised. So a stack's barriers are for the film's middle, between faces whose own can differ by 2 eV. An insulator that is grown on a sheet may meet it quite differently, and its screening of the sheet's gap isn't included.", "A stack has a gap if r²SCAN gives it over 0.3 eV at its one k-point. The others are averaged in, and the mean is unsound if they are the majority.", "By our own rule, a cell is partly crystallised if its cations' strongest Bragg peak is over half a perfect crystal's. Glassy ones have 0.15 to 0.4 of it, and some lie between.", "The hybrid's gaps of these glasses can miss those of real films by about 2 eV either way. Silica's is 9.9 eV against a measured 8.9 (Afanas'ev and Stesmans, 2000).", "The quick quench leaves defects in some films, such as molecules of water, or silicon with under four anions."], "this_stack": {"electron_barrier_ev": 1.766, "hole_barrier_ev": 2.949, "r2scan_gap_at_one_k_point_ev": 2.26}, "mean_of_all_stacks": {"electron_barrier_ev": 1.733, "hole_barrier_ev": 2.984, "percent_with_a_gap": 100.0}, "partly_crystallised": false, "strongest_bragg_peak_of_the_cations": 0.279, "closest_pair_across_without_hydrogen": {"atoms": "Se–O", "angstrom": 3.05}, "hydrogens_on_no_anion": 0, "quench_ps": 13.8, "structure_from_learned_potential": {"lattice_angstrom": [[11.424, 0.0, 0.0], [-5.712, 9.894, 0.0], [0.0, 0.0, 22.966]], "sites_fractional": [["W", 0.1762, 0.6665, 0.0813], ["Se", 0.8398, 0.3305, 0.0093], ["Se", 0.8409, 0.3301, 0.1541], ["W", 0.3412, 0.9983, 0.0806], ["Se", 0.008, 0.6625, 0.0107], ["Se", 0.0081, 0.6654, 0.154], ["W", 0.1752, 0.1638, 0.0793], ["Se", 0.8418, 0.8305, 0.0077], ["Se", 0.8409, 0.8312, 0.1529], ["W", 0.3418, 0.4987, 0.0796], ["Se", 0.007, 0.1647, 0.0077], ["Se", 0.0065, 0.1613, 0.1502], ["W", 0.5079, 0.8327, 0.0799], ["Se", 0.1739, 0.4988, 0.0081], ["Se", 0.1768, 0.5005, 0.1521], ["W", 0.5075, 0.3315, 0.0805], ["Se", 0.1739, 0.996, 0.0076], ["Se", 0.1747, 0.9985, 0.1527], ["W", 0.6752, 0.6651, 0.0801], ["Se", 0.3419, 0.3318, 0.0073], ["Se", 0.3395, 0.3309, 0.152], ["W", 0.8385, 0.9955, 0.0797], ["Se", 0.5085, 0.6654, 0.0072], ["Se", 0.5085, 0.6666, 0.1513], ["W", 0.6734, 0.1641, 0.0812], ["Se", 0.3407, 0.8315, 0.0078], ["Se", 0.3425, 0.8334, 0.1535], ["W", 0.8404, 0.4967, 0.0821], ["Se", 0.5081, 0.1651, 0.0083], ["Se", 0.5067, 0.1652, 0.1533], ["W", 0.0078, 0.8312, 0.0811], ["Se", 0.6759, 0.4977, 0.0084], ["Se", 0.6732, 0.4984, 0.1532], ["W", 0.0072, 0.3319, 0.0806], ["Se", 0.6739, 0.9989, 0.0076], ["Se", 0.6739, 0.9973, 0.153], ["Si", 0.7239, 0.9366, 0.4632], ["O", 0.659, 0.1659, 0.8795], ["Hf", 0.1262, 0.7719, 0.5692], ["O", 0.7909, 0.5682, 0.6254], ["O", 0.8601, 0.3528, 0.4188], ["O", 0.7927, 0.0248, 0.6692], ["O", 0.1212, 0.5948, 0.5796], ["O", 0.2491, 0.9925, 0.4238], ["O", 0.3962, 0.7032, 0.5892], ["O", 0.0275, 0.2921, 0.7036], ["Si", 0.2584, 0.8541, 0.425], ["Hf", 0.5711, 0.5761, 0.765], ["Hf", 0.2481, 0.3079, 0.4229], ["O", 0.5943, 0.1009, 0.2983], ["Hf", 0.2088, 0.3746, 0.7631], ["O", 0.9053, 0.4618, 0.8867], ["Hf", 0.9245, 0.278, 0.4884], ["Hf", 0.2725, 0.4606, 0.3076], ["Hf", 0.8165, 0.4838, 0.6963], ["Hf", 0.4448, 0.8764, 0.5418], ["O", 0.2453, 0.5463, 0.7026], ["Hf", 0.5945, 0.0474, 0.8116], ["Hf", 0.4298, 0.169, 0.4634], ["O", 0.3142, 0.3193, 0.3314], ["O", 0.918, 0.5104, 0.3272], ["O", 0.255, 0.4412, 0.6073], ["O", 0.0537, 0.1965, 0.4788], ["O", 0.8286, 0.352, 0.7616], ["Hf", 0.9884, 0.488, 0.8104], ["O", 0.0981, 0.482, 0.4681], ["Hf", 0.1268, 0.7661, 0.727], ["Hf", 0.8378, 0.9391, 0.7459], ["Hf", 0.1738, 0.2584, 0.5589], ["Hf", 0.6565, 0.2041, 0.5644], ["O", 0.0121, 0.0027, 0.706], ["O", 0.2472, 0.8106, 0.4943], ["O", 0.4026, 0.8811, 0.4016], ["O", 0.826, 0.371, 0.5288], ["O", 0.71, 0.6519, 0.3371], ["O", 0.8433, 0.2142, 0.3248], ["Hf", 0.5291, 0.4491, 0.3493], ["O", 0.308, 0.8994, 0.5991], ["O", 0.8933, 0.9179, 0.8236], ["Si", 0.4872, 0.1438, 0.3227], ["Hf", 0.2538, 0.0691, 0.7762], ["O", 0.4038, 0.0669, 0.8283], ["Hf", 0.4183, 0.5936, 0.6507], ["O", 0.0742, 0.908, 0.5414], ["Hf", 0.004, 0.1646, 0.3227], ["Hf", 0.4334, 0.7201, 0.3934], ["O", 0.2504, 0.1672, 0.494], ["O", 0.0026, 0.0752, 0.5876], ["O", 0.2329, 0.9769, 0.6955], ["O", 0.6267, 0.4515, 0.7205], ["O", 0.9167, 0.6218, 0.7662], ["O", 0.8527, 0.9351, 0.4915], ["O", 0.0254, 0.5649, 0.6895], ["O", 0.4134, 0.5324, 0.3862], ["O", 0.1409, 0.7421, 0.3842], ["Hf", 0.1338, 0.9785, 0.3302], ["Hf", 0.3635, 0.7054, 0.7743], ["O", 0.1, 0.3293, 0.2622], ["O", 0.5301, 0.8265, 0.312], ["Hf", 0.9019, 0.6834, 0.3642], ["O", 0.0855, 0.39, 0.8172], ["Hf", 0.1005, 0.9944, 0.6358], ["O", 0.3391, 0.8376, 0.7182], ["Si", 0.7053, 0.6241, 0.5905], ["O", 0.3897, 0.4289, 0.709], ["O", 0.2644, 0.1944, 0.6219], ["Hf", 0.4361, 0.0231, 0.6711], ["Hf", 0.0503, 0.9999, 0.4692], ["Hf", 0.0603, 0.5347, 0.3913], ["O", 0.7019, 0.464, 0.3927], ["O", 0.5387, 0.1676, 0.3918], ["O", 0.1054, 0.8743, 0.791], ["O", 0.5983, 0.0962, 0.7258], ["O", 0.1061, 0.1147, 0.3875], ["O", 0.5159, 0.7091, 0.7199], ["O", 0.7258, 0.6021, 0.522], ["O", 0.4669, 0.5273, 0.2732], ["O", 0.6397, 0.841, 0.4085], ["O", 0.0441, 0.3392, 0.5636], ["O", 0.418, 0.1839, 0.7235], ["Hf", 0.7627, 0.4744, 0.479], ["Hf", 0.4608, 0.3238, 0.665], ["O", 0.9497, 0.7172, 0.8955], ["O", 0.6294, 0.8923, 0.521], ["O", 0.1698, 0.6632, 0.7946], ["O", 0.0834, 0.0769, 0.276], ["O", 0.4376, 0.3275, 0.4204], ["O", 0.4919, 0.8541, 0.8248], ["O", 0.2133, 0.2121, 0.7901], ["Hf", 0.8144, 0.1953, 0.7108], ["O", 0.0099, 0.7974, 0.2991], ["O", 0.3313, 0.053, 0.3078], ["O", 0.3881, 0.6979, 0.4779], ["O", 0.0474, 0.7909, 0.6446], ["O", 0.7464, 0.7807, 0.6035], ["O", 0.5066, 0.0633, 0.5076], ["Hf", 0.2476, 0.5519, 0.5291], ["O", 0.7956, 0.1384, 0.5475], ["O", 0.7537, 0.74, 0.7412], ["O", 0.8259, 0.3274, 0.647], ["Hf", 0.0738, 0.4435, 0.6442], ["O", 0.536, 0.2158, 0.6251], ["O", 0.5448, 0.5274, 0.614], ["O", 0.9406, 0.6064, 0.4414], ["O", 0.5835, 0.3086, 0.5113], ["Hf", 0.7939, 0.9732, 0.5863], ["O", 0.6729, 0.6005, 0.8365], ["O", 0.2923, 0.413, 0.4996], ["O", 0.3774, 0.5403, 0.8034], ["O", 0.5638, 0.0043, 0.6096], ["O", 0.5651, 0.3085, 0.3041], ["O", 0.7712, 0.0838, 0.4324], ["O", 0.9799, 0.8628, 0.4044], ["O", 0.251, 0.6097, 0.345], ["O", 0.1183, 0.355, 0.3719], ["O", 0.8311, 0.986, 0.3197], ["Hf", 0.6897, 0.0145, 0.3462], ["Hf", 0.8674, 0.7352, 0.8221], ["Hf", 0.7581, 0.3282, 0.3451], ["O", 0.7762, 0.0689, 0.7829], ["H", 0.0971, 0.2964, 0.2229], ["H", 0.5246, 0.6081, 0.2513], ["H", 0.4717, 0.8388, 0.2855], ["H", 0.7129, 0.7311, 0.3204], ["H", 0.0449, 0.7753, 0.9016], ["H", 0.4376, 0.1257, 0.8619], ["H", 0.9021, 0.5399, 0.902], ["H", 0.7339, 0.2565, 0.8852]]}, "structure_after_r2scan": {"lattice_angstrom": [[11.424, 0.0, 0.0], [-5.712, 9.894, 0.0], [0.0, 0.0, 22.966]], "sites_fractional": [["W", 0.244, 0.6842, 0.081], ["Se", 0.9094, 0.3489, 0.0081], ["Se", 0.9083, 0.3497, 0.1533], ["W", 0.4087, 0.0164, 0.0806], ["Se", 0.0772, 0.6827, 0.0084], ["Se", 0.0757, 0.6839, 0.1532], ["W", 0.2446, 0.1834, 0.0791], ["Se", 0.9092, 0.8496, 0.0065], ["Se", 0.9094, 0.8503, 0.1532], ["W", 0.4096, 0.5161, 0.0802], ["Se", 0.0756, 0.1836, 0.0071], ["Se", 0.0759, 0.1798, 0.1497], ["W", 0.5764, 0.8519, 0.0801], ["Se", 0.2432, 0.5175, 0.0078], ["Se", 0.2453, 0.5184, 0.1536], ["W", 0.5756, 0.3507, 0.0807], ["Se", 0.2432, 0.016, 0.0068], ["Se", 0.2419, 0.0168, 0.1529], ["W", 0.7447, 0.6841, 0.0799], ["Se", 0.4107, 0.3511, 0.0068], ["Se", 0.4083, 0.3487, 0.1532], ["W", 0.9067, 0.0142, 0.0793], ["Se", 0.5764, 0.6839, 0.0076], ["Se", 0.5781, 0.6852, 0.1517], ["W", 0.7424, 0.1828, 0.0805], ["Se", 0.4092, 0.8503, 0.0076], ["Se", 0.4102, 0.8512, 0.1537], ["W", 0.9089, 0.516, 0.0805], ["Se", 0.5753, 0.1839, 0.0084], ["Se", 0.5755, 0.1837, 0.1533], ["W", 0.0755, 0.8504, 0.0801], ["Se", 0.7425, 0.5162, 0.0077], ["Se", 0.7429, 0.5173, 0.1535], ["W", 0.0764, 0.351, 0.0804], ["Se", 0.7416, 0.0172, 0.0066], ["Se", 0.7432, 0.0169, 0.1534], ["Si", 0.7084, 0.9342, 0.4634], ["O", 0.6431, 0.1497, 0.8808], ["Hf", 0.1068, 0.7665, 0.568], ["O", 0.7721, 0.5645, 0.6262], ["O", 0.8386, 0.3507, 0.4216], ["O", 0.7745, 0.0199, 0.6694], ["O", 0.1107, 0.5937, 0.5787], ["O", 0.233, 0.9904, 0.425], ["O", 0.3851, 0.7025, 0.5886], ["O", 0.0066, 0.2891, 0.7011], ["Si", 0.243, 0.8524, 0.4253], ["Hf", 0.5493, 0.5679, 0.7661], ["Hf", 0.2332, 0.3084, 0.4225], ["O", 0.5822, 0.1034, 0.2999], ["Hf", 0.1853, 0.37, 0.7624], ["O", 0.8607, 0.4256, 0.8869], ["Hf", 0.9066, 0.2752, 0.4898], ["Hf", 0.2566, 0.4608, 0.3064], ["Hf", 0.7929, 0.474, 0.6959], ["Hf", 0.4281, 0.8755, 0.5413], ["O", 0.2297, 0.5449, 0.7012], ["Hf", 0.5716, 0.04, 0.812], ["Hf", 0.414, 0.1684, 0.4649], ["O", 0.2975, 0.3193, 0.3302], ["O", 0.903, 0.5079, 0.329], ["O", 0.2425, 0.4415, 0.6061], ["O", 0.0368, 0.195, 0.4791], ["O", 0.8152, 0.3486, 0.7612], ["Hf", 0.9632, 0.4858, 0.814], ["O", 0.0817, 0.4776, 0.4685], ["Hf", 0.1058, 0.7579, 0.7251], ["Hf", 0.815, 0.9299, 0.7459], ["Hf", 0.156, 0.2555, 0.5592], ["Hf", 0.6407, 0.2049, 0.5678], ["O", 0.99, 0.9936, 0.7059], ["O", 0.2303, 0.8052, 0.4941], ["O", 0.3872, 0.8787, 0.4021], ["O", 0.8122, 0.3713, 0.5313], ["O", 0.6949, 0.6497, 0.3364], ["O", 0.8297, 0.2147, 0.3278], ["Hf", 0.5131, 0.4483, 0.349], ["O", 0.2884, 0.8917, 0.5988], ["O", 0.8736, 0.909, 0.8231], ["Si", 0.4716, 0.1419, 0.3241], ["Hf", 0.2283, 0.0622, 0.7752], ["O", 0.3782, 0.0544, 0.8262], ["Hf", 0.4054, 0.5928, 0.65], ["O", 0.0607, 0.9074, 0.5409], ["Hf", 0.9907, 0.1642, 0.3226], ["Hf", 0.4191, 0.719, 0.3924], ["O", 0.2342, 0.1659, 0.495], ["O", 0.9833, 0.07, 0.5871], ["O", 0.213, 0.9711, 0.6947], ["O", 0.6053, 0.4436, 0.7207], ["O", 0.8955, 0.6122, 0.7648], ["O", 0.837, 0.9321, 0.4914], ["O", 0.0012, 0.5566, 0.6852], ["O", 0.3952, 0.529, 0.3871], ["O", 0.1249, 0.7398, 0.3848], ["Hf", 0.1182, 0.976, 0.3307], ["Hf", 0.3418, 0.6995, 0.7742], ["O", 0.0826, 0.3286, 0.262], ["O", 0.5165, 0.8264, 0.3114], ["Hf", 0.887, 0.6819, 0.3644], ["O", 0.063, 0.3892, 0.8154], ["Hf", 0.0806, 0.9893, 0.6355], ["O", 0.3164, 0.8278, 0.7165], ["Si", 0.6869, 0.6199, 0.5905], ["O", 0.3684, 0.4243, 0.7087], ["O", 0.2413, 0.191, 0.6237], ["Hf", 0.4155, 0.0159, 0.6708], ["Hf", 0.0351, 0.9989, 0.4692], ["Hf", 0.0457, 0.5333, 0.3917], ["O", 0.6854, 0.4636, 0.3935], ["O", 0.5235, 0.1668, 0.3933], ["O", 0.081, 0.8659, 0.7881], ["O", 0.5754, 0.0911, 0.7268], ["O", 0.0922, 0.1145, 0.3876], ["O", 0.4987, 0.7049, 0.7208], ["O", 0.7094, 0.5983, 0.5223], ["O", 0.4518, 0.5306, 0.2739], ["O", 0.6248, 0.8405, 0.4081], ["O", 0.026, 0.3339, 0.5655], ["O", 0.3951, 0.1776, 0.7252], ["Hf", 0.748, 0.4707, 0.4793], ["Hf", 0.4365, 0.315, 0.6663], ["O", 0.9392, 0.6874, 0.8875], ["O", 0.613, 0.8907, 0.5208], ["O", 0.1479, 0.6563, 0.7931], ["O", 0.0686, 0.0742, 0.2767], ["O", 0.42, 0.3233, 0.4195], ["O", 0.4695, 0.8466, 0.8248], ["O", 0.1872, 0.2058, 0.7878], ["Hf", 0.7927, 0.1884, 0.7111], ["O", 0.9948, 0.7947, 0.2995], ["O", 0.3159, 0.0489, 0.3094], ["O", 0.3748, 0.6968, 0.4769], ["O", 0.0283, 0.7856, 0.6431], ["O", 0.727, 0.7765, 0.6033], ["O", 0.4891, 0.0612, 0.5084], ["Hf", 0.236, 0.5519, 0.5275], ["O", 0.777, 0.1358, 0.5484], ["O", 0.734, 0.7306, 0.7415], ["O", 0.7714, 0.304, 0.6478], ["Hf", 0.0665, 0.446, 0.6436], ["O", 0.4985, 0.2014, 0.6225], ["O", 0.5271, 0.522, 0.6141], ["O", 0.9263, 0.6058, 0.4429], ["O", 0.5692, 0.3075, 0.5121], ["Hf", 0.7758, 0.9705, 0.5862], ["O", 0.653, 0.5924, 0.8368], ["O", 0.2757, 0.4101, 0.4996], ["O", 0.3543, 0.5336, 0.8028], ["O", 0.5459, 0.0008, 0.6103], ["O", 0.5467, 0.3062, 0.3053], ["O", 0.7573, 0.0823, 0.4332], ["O", 0.9653, 0.8621, 0.404], ["O", 0.2361, 0.6093, 0.3455], ["O", 0.1033, 0.3554, 0.3717], ["O", 0.8178, 0.986, 0.3196], ["Hf", 0.6765, 0.014, 0.3466], ["Hf", 0.8476, 0.7263, 0.8212], ["Hf", 0.7411, 0.3259, 0.3467], ["O", 0.7524, 0.0591, 0.7815], ["H", 0.0864, 0.2981, 0.2228], ["H", 0.5119, 0.614, 0.2541], ["H", 0.4602, 0.8391, 0.2837], ["H", 0.6982, 0.7276, 0.318], ["H", 0.0283, 0.7536, 0.9005], ["H", 0.3726, 0.0536, 0.8681], ["H", 0.8624, 0.5001, 0.9081], ["H", 0.7123, 0.2434, 0.8873]]}, "definitions": "The barrier for holes is the channel's valence edge less the insulator's, and that for electrons is the insulator's conduction edge less the channel's. By our own rule, the glass's valence edge passes over one filled level for every 20 anions, which in oxides usually puts it 0.2 to 0.7 eV under the highest, and with nitrogen can put it further. Its conduction edge passes over up to as many empty levels that are spread over fewer than ten atoms.", "run_times": ["r²SCAN and HSE06 on the channel in our DFT code, 2 runs (3 to 12 atoms): 24 to 45 s each on 16 vCPUs (AMD EPYC, Intel Xeon).", "melt, quench and vibrations of the glass with PET-MAD, 6 runs (99 atoms): 1,576 to 2,757 s each on 4 vCPUs (AMD EPYC).", "r²SCAN relaxation of the glass in our DFT code, 6 runs (99 atoms): 158 to 299 s each on 16 vCPUs (AMD EPYC, Intel Xeon).", "levels of the glass in our DFT code, once with HSE06 and twice with dielectric-dependent PBE0, 6 runs (99 atoms): 419 to 753 s each on 16 vCPUs (AMD EPYC, Intel Xeon).", "melt and quench of the film with PET-MAD, 16 runs (132 atoms): 830 to 1,833 s each on 4 vCPUs (AMD EPYC, Intel Xeon).", "relaxation of the sheet on the film with PET-MAD and D3, 16 runs (168 atoms): 453 to 750 s each on 4 vCPUs (AMD EPYC).", "r²SCAN+rVV10 relaxation of the stack in our DFT code, 16 runs (168 atoms): 106 to 596 s each on 16 vCPUs (AMD EPYC, Intel Xeon)."]}